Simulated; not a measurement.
{"material": "Sn(100) on YTaO₄(010) (M′-fergusonite structure)", "family": "metal films on oxides and halides", "design": {"metal": "Sn(100)", "substrate": "YTaO4(010)"}, "interface": "Sn(100) on YTaO₄(010) (M′-fergusonite structure)", "metal_structure": "β-tin", "model": "A clean film on a clean face, at 0 K. It is strained to a common cell with at least six of its atoms to a layer, and never to a smaller one or a multiple of that, even where the two lattices match, so it usually meets the face at many different sites. The work of adhesion is the work to part them, or twice the metal's surface energy if that is less. The contact angle follows from it by the Young–Dupré equation.", "method": "r²SCAN+rVV10 with PAW at 450 eV, in the DFT code. The learned potential PET-MAD searched for the face's reconstruction and the film's placing, and DFT relaxed the lowest that it found, with the ceramic's lower half held and the film's outer layers rigid. There is no dipole correction. Each material's crystal and surface energy, and an insulator's band edges, were calculated once beforehand, and aren't among this design's timed runs.", "check_against_measurements": {"summary": "The work of adhesion was compared with published wetting, mostly read at second hand (Harding 1970, Ogino 1973, Li 1992, Gladkikh 2015, and others). Nearly all is of liquid drops, whose works were divided by 0.78, the median ratio of the liquids' measured tensions to the calculated surface energies. On 46 pairs, changes were 0.73 J/m² off, against 0.84 for predicting none, but changes of substrate alone were no better than predicting none, and Fe, Co and Ni on silica came out about 1 J/m² too low. So the least change is supported only for a change of metal. A single contact angle, fitted to all pairs, does better, at 0.60. Pairs that reacted in the laboratory were left out, though some are allowed here, such as Ti on MgO. The angle was not scored, and the height and the barrier are unchecked. Three pairs that were found later, on Y₂O₃ and BaTiO₃, were missed by 0.4 to 0.6 J/m², and leave those figures nearly as they are. Only 16 of the listed crystals were compared, so the rest are unchecked, as are films of Sb, Bi and compounds.", "properties": {"work of adhesion": {"bar": "missed, with an error in a change of 0.73 J/m² where at most 0.45 was allowed, and 73% of signs right where 80% were needed", "least_change_taken_as_resolved": "0.8 J/m²"}}, "failed": {"a work of adhesion's change between two substrates": "an error in a change of 0.68 J/m², against a bar of 0.45 and 0.60 for predicting no change"}}, "warnings": ["There is no Hubbard U, and no spin unless the metal is a magnet, so electrons that pass to the oxide's cations are poorly described."], "work_of_adhesion_J_per_m2": 0.39, "work_to_part_J_per_m2": 0.39, "work_to_part_before_sides_relax_J_per_m2": 0.43, "work_to_part_by_PET_MAD_J_per_m2": 0.16, "given_back_as_sides_relax_J_per_m2": {"film": 0.01, "ceramic": 0.03}, "contact_angle_degrees": 110, "metal_surface_energy_J_per_m2": 0.59, "ceramic_surface_energy_mean_of_both_faces_J_per_m2": 1.03, "first_layer_above_highest_ceramic_atom_angstrom": 2.78, "first_layer_to_nearest_ceramic_atom": {"Sn–O": {"least_angstrom": 2.77, "mean_angstrom": 3.2, "film_atoms": 12, "film_atoms_near_the_least": 5, "near_means_within_angstrom": 0.35}, "Sn–Y": {"least_angstrom": 3.46, "mean_angstrom": 4.21, "film_atoms": 12, "film_atoms_near_the_least": 1, "near_means_within_angstrom": 0.35}, "Sn–Ta": {"least_angstrom": 4.09, "mean_angstrom": 4.42, "film_atoms": 12, "film_atoms_near_the_least": 7, "near_means_within_angstrom": 0.35}}, "in_the_top_angstrom_of_a_cell_of_the_bare_face": "2 O and 1 Y", "area_angstrom2": 107.3, "film_principal_strains": [0.0274, -0.0596], "angle_as_laid_between_film_shortest_in_plane_bond_and_face_shortest_repeat_degrees": 12.2, "k_mesh": [3, 3, 1], "electron_barrier_with_HSE06_edges_eV": 1.2, "ceramic_HSE06_gap_on_its_mesh_eV": 5.75, "barrier_range_over_the_middle_atoms_eV": 0.21, "barrier_definition": "The bulk's HSE06 conduction edge, lined up on the electrostatic potential at the slab's middle atoms, less the slab's r²SCAN+rVV10 Fermi level. The range is the span of those atoms' line-ups. That span is between single sites of a thin, relaxed slab, and isn't the mean's error. In 173 test designs the innermost atoms alone moved the mean by at most about 0.25 eV.", "bulk_HSE06_and_r2SCAN_edges_seconds_on_16_CPUs": 59, "crystals": ["YTaO₄ is indexed in P2/c, with a = 5.103 Å, b = 5.430 Å, c = 5.291 Å, β = 96.4°, as DFT relaxed it. It started from the Crystallography Open Database's entry 1535553, which PET-MAD relaxed first."], "structure_relaxed_by_PET_MAD": {"cell_angstrom": [[-10.582, 0.0, 0.0], [-4.148, -10.141, 0.0], [0.0, 0.0, 32.804]], "elements": ["O", "O", "O", "O", "O", "O", "O", "O", "Y", "Y", "Y", "Y", "Ta", "Ta", "Ta", "Ta", "O", "O", "O", "O", "O", "O", "O", "O", "O", "O", "O", "O", "O", "O", "O", "O", "Ta", "Ta", "Ta", "Ta", "Y", "Y", "Y", "Y", "O", "O", "O", "O", "O", "O", "O", "O", "O", "O", "O", "O", "O", "O", "O", "O", "Y", "Y", "Y", "Y", "Ta", "Ta", "Ta", "Ta", "O", "O", "O", "O", "O", "O", "O", "O", "O", "O", "O", "O", "O", "O", "O", "O", "Ta", "Ta", "Ta", "Ta", "Y", "Y", "Y", "Y", "O", "O", "O", "O", "O", "O", "O", "O", "Sn", "Sn", "Sn", "Sn", "Sn", "Sn", "Sn", "Sn", "Sn", "Sn", "Sn", "Sn", "Sn", "Sn", "Sn", "Sn", "Sn", "Sn", "Sn", "Sn", "Sn", "Sn", "Sn", "Sn", "Sn", "Sn", "Sn", "Sn", "Sn", "Sn", "Sn", "Sn", "Sn", "Sn", "Sn", "Sn", "Sn", "Sn", "Sn", "Sn", "Sn", "Sn", "Sn", "Sn", "Sn", "Sn", "Sn", "Sn"], "positions_angstrom": [[-7.297, -3.627, 5.5], [-2.006, -3.627, 5.5], [-6.726, -8.698, 5.5], [-12.017, -8.698, 5.5], [-5.359, -1.444, 5.5], [-10.65, -1.444, 5.5], [-4.788, -6.514, 5.5], [-10.079, -6.514, 5.5], [-8.688, -5.071, 6.436], [-3.397, -5.071, 6.436], [-3.968, -0.0, 6.436], [-9.26, -0.0, 6.436], [-6.328, -2.536, 6.614], [-1.037, -2.536, 6.614], [-5.757, -7.606, 6.614], [-11.048, -7.606, 6.614], [-4.936, -3.753, 7.355], [-10.227, -3.753, 7.355], [-4.365, -8.824, 7.355], [-9.656, -8.824, 7.355], [-7.72, -1.318, 7.354], [-2.429, -1.318, 7.354], [-7.149, -6.388, 7.354], [-12.44, -6.388, 7.354], [-10.383, -1.368, 8.155], [-5.092, -1.368, 8.155], [-9.812, -6.439, 8.155], [-4.52, -6.439, 8.155], [-7.564, -3.702, 8.156], [-2.273, -3.702, 8.156], [-6.993, -8.773, 8.156], [-12.284, -8.773, 8.156], [-8.974, -2.535, 8.85], [-3.683, -2.535, 8.85], [-8.402, -7.606, 8.85], [-3.111, -7.606, 8.85], [-6.042, -5.071, 9.198], [-11.334, -5.071, 9.198], [-1.323, -0.0, 9.198], [-6.614, -0.0, 9.198], [-8.311, -1.277, 10.042], [-3.02, -1.277, 10.042], [-7.74, -6.348, 10.042], [-13.031, -6.348, 10.042], [-9.636, -3.794, 10.042], [-4.345, -3.794, 10.042], [-9.065, -8.864, 10.042], [-3.774, -8.864, 10.042], [-7.004, -3.799, 10.995], [-1.708, -3.796, 11.011], [-6.434, -8.869, 11.013], [-11.719, -8.871, 11.004], [-5.658, -1.271, 11.005], [-10.943, -1.274, 11.014], [-5.085, -6.348, 11.008], [-10.371, -6.344, 10.994], [-8.687, -5.072, 11.769], [-3.396, -5.072, 11.77], [-3.963, -0.011, 11.769], [-9.264, 0.009, 11.768], [-6.325, -2.543, 12.16], [-11.622, -2.533, 12.177], [-5.751, -7.61, 12.175], [-11.046, -7.602, 12.159], [-4.919, -3.704, 12.869], [-10.203, -3.696, 12.909], [-4.342, -8.772, 12.886], [-9.616, -8.761, 12.883], [-7.759, -1.384, 12.884], [-2.449, -1.371, 12.887], [-7.168, -6.447, 12.907], [-12.45, -6.437, 12.872], [-10.364, -1.317, 13.715], [-5.076, -1.315, 13.689], [-9.791, -6.385, 13.672], [-4.491, -6.384, 13.685], [-7.576, -3.756, 13.675], [-2.295, -3.757, 13.692], [-7.009, -8.827, 13.717], [-12.296, -8.828, 13.69], [-8.947, -2.515, 14.364], [-3.68, -2.529, 14.401], [-8.421, -7.626, 14.366], [-13.69, -7.612, 14.399], [-6.017, -5.058, 14.571], [-11.351, -5.087, 14.571], [-1.319, 0.001, 14.644], [-6.61, 0.001, 14.595], [-8.008, -1.461, 15.537], [-2.721, -1.462, 15.554], [-7.5, -6.489, 15.579], [-12.725, -6.518, 15.533], [-9.858, -3.662, 15.583], [-4.643, -3.628, 15.533], [-9.366, -8.679, 15.538], [-4.067, -8.68, 15.552], [-18.378, -6.347, 17.905], [-10.212, -7.959, 18.594], [-12.675, -9.654, 18.451], [-15.176, -11.359, 18.43], [-13.509, -2.946, 18.616], [-16.01, -4.669, 18.53], [-9.518, -3.779, 17.874], [-11.871, -5.458, 18.55], [-14.374, -7.186, 18.61], [-16.857, -8.912, 18.428], [-19.36, -10.62, 18.468], [-21.831, -12.319, 18.602], [-8.086, -2.847, 21.392], [-10.498, -4.538, 21.199], [-12.967, -6.216, 21.431], [-15.452, -7.914, 21.382], [-17.884, -9.605, 21.252], [-20.334, -11.282, 21.358], [-17.402, -5.6, 21.175], [-19.813, -7.291, 21.393], [-11.719, -8.99, 21.344], [-14.163, -10.674, 21.252], [-16.597, -12.363, 21.388], [-14.941, -3.917, 21.428], [-18.133, -6.127, 24.371], [-10.006, -7.818, 24.371], [-12.461, -9.508, 24.371], [-14.916, -11.198, 24.371], [-13.223, -2.747, 24.371], [-15.678, -4.437, 24.371], [-9.773, -4.015, 24.371], [-12.228, -5.705, 24.371], [-14.683, -7.395, 24.371], [-17.138, -9.085, 24.371], [-19.593, -10.775, 24.371], [-22.048, -12.466, 24.371], [-7.932, -2.747, 27.304], [-10.387, -4.437, 27.304], [-12.842, -6.127, 27.304], [-15.297, -7.818, 27.304], [-17.752, -9.508, 27.304], [-20.207, -11.198, 27.304], [-17.519, -5.705, 27.304], [-19.974, -7.395, 27.304], [-11.847, -9.085, 27.304], [-14.302, -10.775, 27.304], [-16.757, -12.466, 27.304], [-15.064, -4.015, 27.304]]}, "structure_relaxed_by_DFT": {"cell_angstrom": [[-10.582, 0.0, 0.0], [-4.148, -10.141, 0.0], [0.0, 0.0, 32.804]], "elements": ["O", "O", "O", "O", "O", "O", "O", "O", "Y", "Y", "Y", "Y", "Ta", "Ta", "Ta", "Ta", "O", "O", "O", "O", "O", "O", "O", "O", "O", "O", "O", "O", "O", "O", "O", "O", "Ta", "Ta", "Ta", "Ta", "Y", "Y", "Y", "Y", "O", "O", "O", "O", "O", "O", "O", "O", "O", "O", "O", "O", "O", "O", "O", "O", "Y", "Y", "Y", "Y", "Ta", "Ta", "Ta", "Ta", "O", "O", "O", "O", "O", "O", "O", "O", "O", "O", "O", "O", "O", "O", "O", "O", "Ta", "Ta", "Ta", "Ta", "Y", "Y", "Y", "Y", "O", "O", "O", "O", "O", "O", "O", "O", "Sn", "Sn", "Sn", "Sn", "Sn", "Sn", "Sn", "Sn", "Sn", "Sn", "Sn", "Sn", "Sn", "Sn", "Sn", "Sn", "Sn", "Sn", "Sn", "Sn", "Sn", "Sn", "Sn", "Sn", "Sn", "Sn", "Sn", "Sn", "Sn", "Sn", "Sn", "Sn", "Sn", "Sn", "Sn", "Sn", "Sn", "Sn", "Sn", "Sn", "Sn", "Sn", "Sn", "Sn", "Sn", "Sn", "Sn", "Sn"], "positions_angstrom": [[-7.297, -3.627, 5.5], [-2.006, -3.627, 5.5], [-6.726, -8.698, 5.5], [-12.017, -8.698, 5.5], [-5.359, -1.444, 5.5], [-10.65, -1.444, 5.5], [-4.788, -6.514, 5.5], [-10.079, -6.514, 5.5], [-8.688, -5.071, 6.436], [-3.397, -5.071, 6.436], [-3.968, -0.0, 6.436], [-9.26, -0.0, 6.436], [-6.328, -2.536, 6.614], [-1.037, -2.536, 6.614], [-5.757, -7.606, 6.614], [-11.048, -7.606, 6.614], [-4.936, -3.753, 7.355], [-10.227, -3.753, 7.355], [-4.365, -8.824, 7.355], [-9.656, -8.824, 7.355], [-7.72, -1.318, 7.354], [-2.429, -1.318, 7.354], [-7.149, -6.388, 7.354], [-12.44, -6.388, 7.354], [-10.383, -1.368, 8.155], [-5.092, -1.368, 8.155], [-9.812, -6.439, 8.155], [-4.52, -6.439, 8.155], [-7.564, -3.702, 8.156], [-2.273, -3.702, 8.156], [-6.993, -8.773, 8.156], [-12.284, -8.773, 8.156], [-8.974, -2.535, 8.85], [-3.683, -2.535, 8.85], [-8.402, -7.606, 8.85], [-3.111, -7.606, 8.85], [-6.042, -5.071, 9.198], [-11.334, -5.071, 9.198], [-1.323, -0.0, 9.198], [-6.614, -0.0, 9.198], [-8.311, -1.277, 10.042], [-3.02, -1.277, 10.042], [-7.74, -6.348, 10.042], [-13.031, -6.348, 10.042], [-9.636, -3.794, 10.042], [-4.345, -3.794, 10.042], [-9.065, -8.864, 10.042], [-3.774, -8.864, 10.042], [-7.005, -3.792, 10.952], [-1.713, -3.792, 10.974], [-6.433, -8.874, 10.972], [-11.722, -8.868, 10.978], [-5.653, -1.267, 10.959], [-10.942, -1.272, 10.98], [-5.081, -6.354, 10.958], [-10.365, -6.349, 10.964], [-8.683, -5.069, 11.787], [-3.401, -5.072, 11.786], [-3.967, -0.003, 11.797], [-9.26, 0.003, 11.797], [-6.336, -2.527, 12.139], [-11.624, -2.533, 12.162], [-5.746, -7.616, 12.151], [-11.038, -7.604, 12.154], [-4.914, -3.689, 12.82], [-10.203, -3.699, 12.845], [-4.321, -8.761, 12.837], [-9.616, -8.766, 12.847], [-7.761, -1.375, 12.833], [-2.464, -1.377, 12.843], [-7.169, -6.45, 12.836], [-12.453, -6.435, 12.829], [-10.372, -1.324, 13.676], [-5.107, -1.314, 13.631], [-9.799, -6.393, 13.641], [-4.5, -6.359, 13.609], [-7.572, -3.767, 13.605], [-2.274, -3.744, 13.661], [-6.98, -8.821, 13.666], [-12.287, -8.82, 13.668], [-8.958, -2.549, 14.352], [-3.7, -2.528, 14.344], [-8.39, -7.609, 14.352], [-13.693, -7.579, 14.348], [-6.041, -5.069, 14.561], [-11.326, -5.07, 14.589], [-1.302, -0.011, 14.669], [-6.613, 0.01, 14.619], [-7.913, -1.551, 15.482], [-2.821, -1.409, 15.493], [-7.464, -6.49, 15.498], [-12.757, -6.478, 15.485], [-9.836, -3.702, 15.5], [-4.65, -3.632, 15.476], [-9.335, -8.685, 15.504], [-4.141, -8.568, 15.489], [-18.188, -6.129, 18.24], [-10.011, -7.877, 18.346], [-12.485, -9.492, 18.092], [-14.956, -11.2, 17.788], [-13.197, -2.752, 18.416], [-15.678, -4.409, 18.299], [-9.367, -3.676, 18.258], [-11.781, -5.422, 18.397], [-14.259, -7.092, 18.408], [-16.734, -8.786, 18.389], [-19.161, -10.526, 18.386], [-21.653, -12.15, 18.387], [-8.192, -2.852, 21.158], [-10.612, -4.585, 21.136], [-13.075, -6.27, 21.204], [-15.539, -7.936, 21.155], [-17.987, -9.64, 21.172], [-20.431, -11.34, 21.159], [-17.556, -5.654, 21.155], [-19.99, -7.379, 21.229], [-11.888, -9.091, 21.052], [-14.371, -10.752, 20.729], [-16.735, -12.444, 21.274], [-15.067, -3.995, 21.202], [-18.209, -6.169, 24.138], [-10.082, -7.86, 24.138], [-12.537, -9.55, 24.138], [-14.992, -11.24, 24.138], [-13.299, -2.789, 24.138], [-15.754, -4.479, 24.138], [-9.849, -4.056, 24.138], [-12.304, -5.747, 24.138], [-14.759, -7.437, 24.138], [-17.214, -9.127, 24.138], [-19.67, -10.817, 24.138], [-22.125, -12.508, 24.138], [-8.008, -2.789, 27.071], [-10.463, -4.479, 27.071], [-12.918, -6.169, 27.071], [-15.373, -7.859, 27.071], [-17.828, -9.55, 27.071], [-20.283, -11.24, 27.071], [-17.596, -5.747, 27.071], [-20.051, -7.437, 27.071], [-11.923, -9.127, 27.071], [-14.378, -10.817, 27.071], [-16.833, -12.507, 27.071], [-15.14, -4.056, 27.071]]}, "run_times": ["search of a film's placings with PET-MAD (144 atoms): 121 s on 16 vCPUs (AMD EPYC).", "r²SCAN+rVV10 relaxation of a slab, 5 runs (48 to 144 atoms): 81 to 3,034 s each on 16 vCPUs (AMD EPYC, Intel Xeon).", "r²SCAN+rVV10 levels of a slab (144 atoms): 121 s on 16 vCPUs (AMD EPYC)."]}